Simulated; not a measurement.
{"formula": "C14H21NO4", "space_group": "P-1", "property": "refractive index and optical absorption", "method": {"name": "r²SCAN+rVV10 by independent particles, moved to HSE06's gap, without excitons, local fields, phonons or spin–orbit coupling", "program": "dft", "known_error": "In our tests on three crystals of molecules or rare-gas atoms the refractive index was 6 to 9% too high, partly because their relaxed cells are denser than the measured ones."}, "notes": ["Local fields, which are strong in a molecule or a molecular ion, would lower the index most along its bonds, and can halve the birefringence, though they hardly changed a carbonate's.", "The onsets rest on HSE06's gap, which is too narrow in such crystals, and leave out excitons, which lower a real edge and so take back much of that error, or reverse it. In our two tests, that gap lay 0.3 and 0.4 eV above the measured edge of absorption.", "Coordinates of k are in the reciprocal axes of the conventional cell.", "The remaining notes are on the crystal's structure and ground state.", "In a crystal of molecules, the gap in r²SCAN+rVV10 was typically 35 to 45% narrower than by G₀W₀ in our tests."], "structure": {"cell": {"a": 8.382, "b": 9.29, "c": 9.518, "alpha": 74.2, "beta": 69.21, "gamma": 83.54}, "sites": [["C", "2i", 0.018, 0.4174, 0.3338], ["C", "2i", 0.0162, 0.9409, 0.3182], ["C", "2i", 0.0775, 0.6702, 0.234], ["C", "2i", 0.0565, 0.2367, 0.792], ["C", "2i", 0.0892, 0.0972, 0.7524], ["C", "2i", 0.0953, 0.2994, 1.0026], ["C", "2i", 0.1523, 0.85, 0.3413], ["C", "2i", 0.1859, 0.7151, 0.2973], ["C", "2i", 0.2276, 0.0078, 0.7887], ["C", "2i", 0.4118, 0.6408, 0.8455], ["C", "2i", 0.4334, 0.6661, 0.3685], ["C", "2i", 0.4042, 0.1645, 0.3753], ["C", "2i", 0.4498, 0.8071, 0.7803], ["C", "2i", 0.4922, 0.8669, 0.8964], ["H", "2i", -0.0265, 0.3601, 0.0232], ["H", "2i", 0.011, 0.9562, 0.645], ["H", "2i", 0.0293, 0.3156, 0.2951], ["H", "2i", 0.0779, 0.4011, 0.4221], ["H", "2i", 0.0785, 0.1882, 0.0828], ["H", "2i", 0.1173, 0.5542, 0.6186], ["H", "2i", 0.1866, 0.3626, 0.0184], ["H", "2i", 0.2278, 0.8819, 0.3992], ["H", "2i", 0.2856, 0.0453, 0.8565], ["H", "2i", 0.3219, 0.618, 0.9642], ["H", "2i", 0.2862, 0.2123, 0.3568], ["H", "2i", 0.372, 0.6823, 0.4855], ["H", "2i", 0.3585, 0.6016, 0.7737], ["H", "2i", 0.386, 0.0449, 0.4294], ["H", "2i", 0.3837, 0.859, 1.0039], ["H", "2i", 0.4039, 0.2021, 0.075], ["H", "2i", 0.4285, 0.2169, 0.4551], ["H", "2i", 0.4928, 0.7703, 0.2899], ["H", "2i", 0.4636, 0.0181, 0.1506], ["H", "2i", 0.5303, 0.5787, 0.8456], ["H", "2i", 0.5314, 0.5787, 0.366], ["O", "2i", 0.1015, 0.5334, 0.2005], ["O", "2i", 0.1662, 0.2856, 0.8454], ["O", "2i", 0.2411, 0.8288, 0.6606], ["O", "2i", 0.3141, 0.6184, 0.315], ["N", "2i", 0.2935, 0.8857, 0.7448]], "relaxed_in": "r²SCAN+rVV10", "starting_structure": "a measured one from the Crystallography Open Database"}, "values": {"refractive_index_at_long_wavelengths": 1.74, "electronic_permittivity": 3.02, "refractive_index_at_589_nm": 1.81, "refractive_index_at_589_nm_by_polarisation": {"at 53° from c": 1.54, "at 37° from c": 1.79, "at 40° from b": 2.06}, "birefringence_at_long_wavelengths": 0.389, "birefringence_at_589_nm": 0.517, "abbe_number": 12, "onset_of_direct_absorption_at_1_per_μm_eV": 3.63, "onset_above_band_gap_eV": 0.05, "onset_of_direct_absorption_at_10_per_μm_eV": 3.66, "direct_absorption_at_589_nm_per_μm": 0, "efficiency_of_an_ideal_solar_cell_0.5_μm_thick_by_direct_absorption_percent": 0.7}, "ground_state": {"method": "r²SCAN+rVV10", "program": "dft", "energy_above_hull_meV_per_atom": 236, "magnetic_order": "none"}, "notes_on_the_results": {"notes": ["Every transition is moved up by 0.75 eV, which makes the least direct gap 3.63 eV, as in HSE06. The band gap in HSE06 is 3.59 eV, and without phonons nothing is absorbed between the two.", "The transition across r²SCAN+rVV10's least direct gap, at a point near k = (0.15, 0.3, 0.04), is weak: its Kane energy 2|p|²/m is 0.01 eV, as a mean over polarisations. The first transition at that point whose mean Kane energy is 1 eV or more lies 0.09 eV higher. But absorption is strong just above that gap, so the transition across the least direct gap doesn't describe the edge.", "Some polarisation reaches 1 per μm at 3.63 eV, and at 3.77 eV all of them do, a spread of 0.13 eV. The first polarisation lies at 47° from b and the last at 58° from a, 87° apart.", "Up to 11 eV, the mean ε₂, smoothed by 0.1 eV, has 7 peaks, of which the lowest in energy and the most prominent are 7.5 at 3.7 eV, 1.8 at 4.7 eV, 1.3 at 5.5 eV and 0.95 at 6.9 eV.", "The remaining notes are on the crystal's structure and ground state.", "Its volume ends 9% smaller than in the measured structure from which it began. The calculation leaves out thermal and zero-point expansion."]}, "run_times": {"this_property": ["HSE06 single point with band energies (80 atoms, 18 k-points, bands at 8 k-points): 47 s on 32 vCPUs (Intel Xeon).", "r²SCAN+rVV10 single point with independent-particle optics (80 atoms, 36 k-points, 281 bands, k·p interpolation between the k-points): 1.9 min on 16 vCPUs (Intel Xeon).", "r²SCAN+rVV10 single point with independent-particle optics (80 atoms, 36 k-points, 1 k-point for the optics, 107 empty bands): 47 s on 16 vCPUs (AMD EPYC).", "Together these used 68 vCPU-minutes."]}}